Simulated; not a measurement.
{"guest": "In", "face": "ZrSi₂(021)", "about": "In in place of Zr, from the face inwards. That bears on whether it gathers at the face of a growing film of ZrSi2, or is buried in it. The face was cut from the crystal with a = 3.70, b = 14.79, c = 3.67 Å, with Si outermost.", "method": "Plane-wave PAW DFT in VASP 6.6.1, with its usual datasets at 450 eV. rev-vdW-DF2 made the structures, from the proposals of the learned potential PET-MAD. RPBE, BEEF-vdW and r²SCAN+rVV10 are single points on those, with all lengths scaled to each one's own lattice. The face is an ideal one, in a small cell with no other defect, and energies are electronic unless they say otherwise. The slab is Zr16Si32, 12.2 Å thick with its lowest 16 atoms held, in a cell of 0.61 nm² by 25.7 Å. Its k-mesh is 3×3 for structures and 4×5 shifted for energies, which are extrapolated from a Gaussian smearing of 0.2 eV, and have a dipole correction. The slab's runs have no spin, and each state was tested for a magnet from one start in rev-vdW-DF2. Against rev-vdW-DF2's, lengths are +0.7% in RPBE, +0.0% in BEEF-vdW, -0.2% in r²SCAN+rVV10. The guest is counted from InH3 less 3/2 H2, in the gas, and the atom that it replaces from solid Zr, which needn't be in equilibrium with this compound.", "search": "One Zr atom was replaced in each of 3 of its planes. At each site, PET-MAD relaxed 32 starts up to 1.5 Å off the site, and DFT the lowest one or two that stayed within 2.4 Å of it and left the other atoms on theirs. Any structure in which whole planes of the film had slid was set aside, even if lower, since these values are for the unfaulted film. The guest may be lower between the atoms, on top of the face, or where a neighbour has filled the site, none of which is sought here, and nor is any barrier.", "known_errors": ["Our check against measurements, mostly quoted ones, had only lone atoms in pure metals, with no halogen and only two on a lattice site. It added the interstitials' zero-point energies. For the deepest H's energy against the enthalpy of solution in the bulk, in 14 cases (H), rev-vdW-DF2 was off by a mean 0.11 eV (24% of their mean size), and by 21% in the changes between them, which met our mark. The first figure is 42% in RPBE, 52% in BEEF-vdW and 23% in r²SCAN+rVV10. For the face's state against the deepest, beside the enthalpy of segregation, in 15 cases (C, S, Si and H), rev-vdW-DF2 was off by a mean 0.29 eV (23% of their mean size), and by 56% in the changes between them, which missed our mark. The first figure is 25% in RPBE, 25% in BEEF-vdW and 30% in r²SCAN+rVV10. Those on a lattice site were off by 0.70 eV (50%) and 0.75 eV (79%), against measurements that we had marked beforehand as weak.", "In random samples, the differences between a case's states and tops moved by a mean 0.01 eV (1% of their mean size) and at most 0.10 eV, in 174 cases, with two more k-points each way in rev-vdW-DF2. Lone atoms' formation energies then moved by a mean 0.01 eV (1% of their mean size) and at most 0.14 eV, in 171 cases. The Bader charges' grid wasn't tested.", "Our DFT code, a second code with its own datasets, differed on the energies between states and tops by a mean 0.02 eV (1% of their mean size) and at most 0.14 eV, in 122 cases, and in r²SCAN+rVV10 by a mean 0.02 eV (1% of their mean size) and at most 0.15 eV, in 122 cases. It didn't repeat the formation energies.", "On lattice sites, a larger slab moved those differences in rev-vdW-DF2 by a mean 0.11 eV (13% of their mean size) and at most 0.53 eV, in 18 cases, and the formation energies by a mean 0.09 eV (5% of their mean size) and at most 0.59 eV, in 20 cases.", "Between the atoms, a larger slab moved those differences in rev-vdW-DF2 by a mean 0.08 eV (4% of their mean size) and at most 0.37 eV, in 9 cases, and the formation energies by a mean 0.05 eV (4% of their mean size) and at most 0.20 eV, in 9 cases.", "With three times the starts, on the same potential, 1 of 119 states and 1 of 15 tops were new or over 0.05 eV lower."], "sites": [{"site_under_the_outermost_atoms_Å": 1.1, "the_guest_lies": "beside or over the vacancy, rather than in it", "formation_energy_eV": {"rev-vdW-DF2": 0.53, "RPBE": 0.91, "BEEF-vdW": 0.67, "r²SCAN+rVV10": 0.83, "range": "0.38 eV, 52% of their mean size", "signs": "agree"}, "in_rev-vdW-DF2": {"move_off_the_site_Å": 1.4, "height_over_the_clean_face's_outermost_atoms_Å": 0.29, "nearest_neighbours_Å": {"Si": [2.63, 2.71, 2.78]}, "bader_charge_e": 0.43, "largest_move_of_a_film_atom_Å": 0.25, "it_and_its_neighbours_Å": "In 0.00 0.00 0.29; Si -2.44 -0.43 -0.59; Si 2.41 -1.20 0.02; Si 1.54 2.29 -0.01"}}, {"site_under_the_outermost_atoms_Å": 4.3, "the_guest_lies": "in the site", "formation_energy_eV": {"rev-vdW-DF2": 2.89, "RPBE": 3.21, "BEEF-vdW": 3.07, "r²SCAN+rVV10": 3.16, "range": "0.32 eV, 10% of their mean size", "signs": "agree"}, "in_rev-vdW-DF2": {"move_off_the_site_Å": 0.33, "height_over_the_clean_face's_outermost_atoms_Å": -4.28, "nearest_neighbours_Å": {"Si": [2.71, 2.77, 2.78, 2.79, 2.8, 2.86, 2.89, 2.91]}, "bader_charge_e": 0.51, "largest_move_of_a_film_atom_Å": 0.23, "it_and_its_neighbours_Å": "In 0.00 0.00 -4.28; Si -2.54 -0.59 -3.53; Si -0.03 1.90 -2.26; Si -2.07 1.53 -5.32; Si 0.76 -1.77 -2.26; Si -1.20 -2.30 -5.33; Si -0.78 -0.19 -7.02; Si 1.43 2.17 -5.53; Si 2.22 -1.39 -5.54"}}, {"site_under_the_outermost_atoms_Å": 4.6, "outcome": "No minimum was found with the guest on that site. DFT's starts ended 3 with one of the film's atoms moved by over 1.5 Å."}], "run_times": ["rev-vdW-DF2 single points on a crystal at several volumes in VASP, 2 runs (2 to 6 atoms): 289 to 877 s each on 16 vCPUs (AMD EPYC, Intel Xeon).", "RPBE single points on a crystal at several volumes in VASP, 2 runs (2 to 6 atoms): 52 to 248 s each on 16 vCPUs (Intel Xeon).", "BEEF-vdW single points on a crystal at several volumes in VASP, 2 runs (2 to 6 atoms): 356 to 932 s each on 16 vCPUs (Intel Xeon).", "r²SCAN+rVV10 single points on a crystal at several volumes in VASP, 2 runs (2 to 6 atoms): 272 to 2,069 s each on 16 vCPUs (AMD EPYC).", "a search with the learned potential PET-MAD, 4 runs (48 atoms): 33 to 59 s each on 16 vCPUs (AMD EPYC, Intel Xeon).", "rev-vdW-DF2 relaxation of a slab in VASP, with the learned potential PET-MAD choosing the steps, 7 runs (48 atoms): 374 to 3,278 s each on 16 vCPUs (AMD EPYC, Intel Xeon).", "rev-vdW-DF2 single point on a slab in VASP, with Bader's charges by critic2, 3 runs (48 atoms): 431 to 1,857 s each on 16 vCPUs (AMD EPYC, Intel Xeon).", "RPBE, BEEF-vdW and r²SCAN+rVV10 single points on a slab in VASP, 3 runs (48 atoms): 1,363 to 3,135 s each on 16 vCPUs (AMD EPYC).", "rev-vdW-DF2 test for spin in VASP, 3 runs (48 atoms): 939 to 4,333 s each on 16 vCPUs (AMD EPYC, Intel Xeon).", "rev-vdW-DF2 relaxation of a molecule, and its single points in four functionals, in VASP, 2 runs (2 to 4 atoms): 132 to 344 s each on 16 vCPUs (AMD EPYC)."]}